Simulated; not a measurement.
{"material": "amorphous Ge₄₀Te₃₂Se₂₈", "family": "infrared chalcogenide glasses", "design": {"base": "Se", "second": "Te", "second_percent": 32, "third": "Ge", "third_percent": 40, "fourth": null, "fourth_percent": 0}, "nominal_atomic_percent": {"Ge": 40.0, "Se": 28.0, "Te": 32.0}, "method": "One cell of this glass, which learned potentials quenched from the melt and DFT then relaxed. One cell's values scatter about the glass's. The melts were cooled under a load, which was chosen to bring six trial glasses near their measured densities. So fast a quench leaves more disorder than a real glass has, and the composition may really crystallise or unmix. VASP then calculated the cells in r²SCAN+rVV10 at one k-point, without spin. A cell counts as relaxed if no force is over 0.15 eV/Å. A learned potential proposes how the ions follow a strain or a field, and directions in which it slides are pinned. That can leave one cell's modulus a fifth too high. The moduli are Voigt's averages, an upper bound. Neighbours are counted within 0.4 Å of the sum of their covalent radii but not across four-membered rings, and their means are over the atoms. The mean bond length averages each kind of bond's median. The formation energy is from the elements' crystals and molecules, whose runs had their own cutoff and k-meshes, with no correction. The electrons' responses are plain r²SCAN's. The spectrum is of independent electrons on a finer mesh, with the empty bands raised by HSE06's shift. Tauc's line is fitted where α is 100,000 to 400,000 per cm. The index is at 1550 nm, from that spectrum alone. The index leaves out the defects' absorption, below the Tauc gap or under 0.25 eV in r²SCAN. A nearly gapless cell's index can be a fifth from the others'.", "check_against_measurements": {"summary": "Against measurements on chalcogenide films and glasses, this method's mean error, and its root-mean-square error in a change, were: density 3% low and 4% (32 cases, and 1 with no value); Young's modulus 14% low and 20% (32 cases); index 7% high and 11% (18 cases); dielectric constant κ 4% high and 24% (8 cases, and 2 with no value); Tauc gap 22% low and 29% (27 cases). Over amorphous materials of all sorts, they were 1% high and 2% for 50 bond lengths, and 1% high and 13% for 53 coordination numbers. Between like materials the Tauc gap did no better than predicting no change. There were too few cases to judge dielectric constant κ. No formation energy or thermal conductivity was compared.", "properties": {"density": {"bar": "met", "least_change_taken_as_resolved": "10%"}, "Young's modulus": {"bar": "missed, with an error in a change of 20%, against a bar of 13% and 44% for predicting no change", "least_change_taken_as_resolved": "22%"}, "refractive index": {"bar": "missed, with an error in a change of 11%, against a bar of 3.5% and 22% for predicting no change", "least_change_taken_as_resolved": "13%"}, "mean bond length": {"bar": "missed, with an error in a change of 2.7% among films, against a bar of 2% and 22% for predicting no change", "least_change_taken_as_resolved": "4%"}, "mean coordination number": {"bar": "missed, with an error in a change of 13% (15% among films), against a bar of 10% and 69% for predicting no change", "least_change_taken_as_resolved": "17%"}}, "failed": {"Tauc gap, between like materials": "an error in a change of 29%, against a bar of 9% and 24% for predicting no change"}}, "atoms_in_the_cell": {"Ge": 40, "Se": 28, "Te": 32}, "density_g_per_cm3": 4.966, "youngs_modulus_gpa": 22.07, "mean_coordination": 2.82, "mean_bond_length_angstrom": 2.572, "formation_energy_ev_per_atom": -0.049, "static_dielectric_constant": 22.009, "refractive_index": 4.099, "tauc_gap_ev": 0.367, "bulk_modulus_gpa": 17.176, "shear_modulus_gpa": 8.582, "electronic_dielectric_constant": 13.338, "hse06_gap_between_levels_at_gamma_ev": 0.874, "failures": [], "structure_from_the_learned_potential": {"cubic_cell_side_angstrom": 14.453, "positions_angstrom": {"Ge": [[5.037, 5.079, 9.369], [8.605, 13.08, 4.638], [0.596, 5.789, 13.925], [9.565, 9.965, 6.853], [9.0, 2.001, 6.101], [3.196, 10.131, 13.674], [3.512, 1.661, 10.196], [13.16, 11.391, 7.586], [10.69, 2.922, 9.196], [3.283, 7.354, 1.105], [4.289, 12.656, 9.163], [9.187, 2.832, 13.851], [13.965, 8.238, 6.09], [13.138, 11.72, 11.85], [12.748, 4.373, 13.746], [3.421, 9.487, 9.979], [13.963, 9.154, 0.443], [5.723, 7.392, 6.131], [4.596, 3.996, 12.665], [6.678, 9.8, 8.713], [10.046, 13.163, 8.662], [0.11, 0.805, 2.813], [3.736, 3.969, 0.54], [0.086, 5.258, 7.925], [10.098, 3.884, 2.845], [1.098, 11.03, 0.544], [7.101, 2.68, 10.792], [13.857, 12.93, 0.576], [5.247, 14.291, 5.861], [9.211, 7.477, 4.15], [14.334, 11.412, 4.166], [10.115, 9.866, 13.595], [2.195, 6.577, 7.5], [3.158, 2.086, 3.761], [9.585, 4.48, 6.059], [9.638, 6.19, 0.327], [12.986, 3.562, 10.013], [2.788, 12.846, 11.172], [7.191, 1.533, 2.307], [6.411, 11.705, 11.999]], "Se": [[8.106, 0.754, 0.197], [10.792, 5.562, 12.809], [0.209, 2.935, 8.371], [7.51, 14.185, 6.669], [1.805, 0.215, 4.351], [1.556, 0.326, 11.353], [1.445, 3.667, 0.323], [10.996, 1.4, 7.362], [1.88, 8.254, 5.857], [3.612, 14.275, 7.584], [0.592, 12.142, 6.323], [8.175, 4.483, 1.254], [2.934, 4.017, 10.942], [6.82, 7.357, 8.296], [13.367, 5.923, 9.901], [0.694, 0.494, 0.53], [13.277, 9.093, 8.238], [4.546, 5.59, 2.078], [5.118, 2.092, 5.144], [2.662, 7.26, 9.734], [6.088, 2.843, 8.697], [1.778, 10.922, 2.868], [3.93, 10.606, 7.931], [12.908, 9.501, 4.36], [13.328, 2.62, 12.135], [6.515, 12.975, 9.918], [10.414, 7.849, 6.194], [13.705, 8.07, 12.787]], "Te": [[5.755, 9.206, 11.305], [8.894, 12.133, 13.069], [7.223, 10.385, 5.764], [11.161, 6.503, 2.511], [13.116, 5.774, 5.786], [6.806, 13.19, 2.502], [9.403, 5.08, 8.64], [12.744, 13.287, 3.034], [5.37, 1.395, 12.303], [3.148, 6.896, 13.036], [4.296, 1.576, 1.402], [12.7, 13.108, 9.562], [13.654, 3.154, 3.485], [4.103, 5.073, 6.641], [4.558, 9.532, 1.539], [11.544, 2.538, 0.897], [9.419, 10.386, 9.425], [1.362, 10.682, 11.07], [8.154, 8.231, 14.163], [4.664, 12.483, 4.093], [9.847, 0.963, 3.856], [6.902, 5.06, 11.946], [4.284, 12.648, 13.392], [11.792, 13.408, 13.435], [9.406, 1.441, 10.989], [10.999, 12.109, 6.175], [8.152, 9.618, 3.164], [11.717, 9.315, 11.511], [11.595, 9.988, 1.31], [1.636, 4.131, 4.474], [7.441, 5.622, 4.786], [0.623, 7.149, 1.896]]}}, "structure_relaxed_by_dft": {"cubic_cell_side_angstrom": 14.544, "positions_angstrom": {"Ge": [[5.19, 5.185, 9.631], [8.58, 13.205, 4.804], [0.865, 5.8, 13.677], [9.482, 9.918, 6.74], [9.031, 2.031, 6.236], [3.116, 10.192, 13.725], [3.635, 1.739, 10.16], [13.129, 11.308, 7.487], [10.867, 2.91, 9.279], [3.497, 7.463, 1.066], [4.093, 12.625, 9.178], [9.22, 2.961, 14.046], [14.037, 8.327, 6.16], [13.016, 11.797, 11.594], [12.916, 4.355, 13.916], [3.327, 9.594, 10.321], [13.995, 9.231, 0.478], [5.671, 7.332, 6.261], [4.8, 3.863, 12.883], [6.597, 9.885, 8.766], [9.961, 13.11, 8.54], [0.141, 0.73, 2.894], [3.855, 3.973, 0.629], [0.021, 5.324, 7.999], [10.64, 3.965, 2.796], [1.078, 11.042, 0.491], [7.268, 2.664, 10.831], [14.108, 13.038, 0.471], [5.159, 14.41, 5.966], [9.212, 7.275, 3.849], [14.396, 11.377, 4.1], [10.156, 10.188, 13.744], [2.107, 6.674, 7.756], [3.097, 2.139, 3.992], [9.456, 4.536, 6.24], [10.066, 6.314, 0.273], [13.147, 3.537, 10.12], [2.564, 12.966, 11.161], [7.249, 1.787, 2.563], [6.254, 11.815, 11.994]], "Se": [[7.984, 1.001, 0.383], [10.928, 5.418, 12.801], [0.235, 2.991, 8.409], [7.414, 14.24, 6.798], [1.72, 0.268, 4.609], [1.6, 0.509, 11.274], [1.585, 3.721, 0.256], [11.126, 1.485, 7.361], [1.899, 8.248, 6.009], [3.445, 14.291, 7.627], [0.541, 12.067, 6.27], [8.59, 4.681, 1.364], [3.152, 4.043, 11.133], [6.91, 7.46, 8.371], [13.398, 5.917, 10.001], [0.917, 0.429, 0.646], [13.337, 9.112, 8.388], [4.64, 5.651, 2.142], [5.045, 2.152, 5.396], [2.395, 7.4, 10.002], [6.245, 3.029, 8.75], [1.791, 11.032, 2.814], [3.818, 10.5, 8.099], [12.994, 9.466, 4.259], [13.557, 2.605, 12.198], [6.327, 13.035, 9.904], [10.362, 7.891, 6.002], [13.658, 8.211, 12.895]], "Te": [[5.889, 9.28, 11.418], [8.528, 12.28, 13.059], [7.142, 10.58, 5.716], [11.914, 6.382, 2.105], [13.204, 5.842, 5.823], [6.855, 13.495, 2.689], [9.527, 5.082, 8.82], [12.87, 13.237, 2.852], [5.495, 1.295, 12.242], [3.484, 6.826, 13.11], [4.295, 1.621, 1.665], [12.669, 13.165, 9.362], [13.871, 3.172, 3.219], [4.026, 5.101, 7.05], [4.735, 9.733, 1.333], [11.662, 2.344, 0.803], [9.446, 10.414, 9.339], [0.995, 10.878, 11.269], [8.398, 8.248, 14.373], [4.606, 12.706, 4.073], [9.837, 1.047, 3.936], [7.106, 4.924, 12.193], [4.1, 12.698, 13.367], [12.137, 13.506, 13.35], [9.543, 1.402, 11.028], [10.976, 12.056, 6.034], [7.903, 9.536, 3.224], [11.749, 9.412, 11.482], [11.778, 10.164, 1.495], [1.599, 4.188, 4.623], [7.294, 5.511, 4.999], [0.829, 7.169, 1.641]]}}, "run_times": ["melt and quench on a learned NEP in LAMMPS, and an anneal on PET-MAD-S 1.6, 6 runs (100 atoms): 1,014 to 1,244 s each on 4 vCPUs (AMD EPYC).", "r²SCAN+rVV10 relaxation in VASP, 6 runs (100 atoms): 496 to 3,109 s each on 16 vCPUs (AMD EPYC).", "r²SCAN response to a field in VASP, 4 runs (100 atoms): 1,498 to 3,150 s each on 16 vCPUs (AMD EPYC, Intel Xeon).", "r²SCAN+rVV10 force constants in VASP, 4 runs (100 atoms): 447 to 758 s each on 16 vCPUs (AMD EPYC, Intel Xeon).", "r²SCAN+rVV10 elastic constants in VASP, 6 runs (100 atoms): 700 to 1,336 s each on 16 vCPUs (AMD EPYC, Intel Xeon).", "HSE06 levels in VASP, 4 runs (100 atoms): 211 to 247 s each on 16 vCPUs (AMD EPYC).", "r²SCAN optical spectrum in VASP, 4 runs (100 atoms): 499 to 763 s each on 16 vCPUs (AMD EPYC, Intel Xeon)."]}